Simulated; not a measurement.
{"formula": "C8H12N6NiO6", "space_group": "P2_1/c", "property": "refractive index and optical absorption", "method": {"name": "r²SCAN+rVV10 by independent particles, moved to HSE06's gap, without excitons, local fields, phonons or spin–orbit coupling", "program": "dft", "known_error": "We have no test on magnets, and in our tests on 54 other crystals with direct gaps over 1.2 eV, it missed the refractive index measured below the gap by 3% on average."}, "notes": ["In a magnet one shift for all transitions is crude, and those within an ion's own shell, which colour many such crystals, are missing. Local fields would lower the index and the absorption most for light polarised perpendicular to its layers. In our tests on four layered semiconductors, that index less the one within the layers was 0.2 to 0.6 too high, so a large birefringence may be half the real one, and a small one many times too small or of the wrong sign.", "The onsets share the error of HSE06's gap. In our tests on 44 magnetic insulators of 3d metals, HSE06 missed the measured gap, mostly an edge of absorption, by 0.7 eV on average, and was usually too wide.", "Coordinates of k are in the reciprocal axes of the conventional cell.", "The remaining notes are on the crystal's structure and ground state.", "Without a U, the gap in r²SCAN+rVV10 of a compound with moments on an open d shell can be several times too narrow.", "r²SCAN+rVV10 can choose the wrong magnetic order, or give one to a crystal that really has none."], "caution": "The crystal's structure or ground state is in some doubt; see the notes after the results.", "structure": {"cell": {"a": 7.614, "b": 12.512, "c": 7.662, "beta": 118.91}, "sites": [["Ni", "2a", 0, 0, 0], ["C", "4e", 0.0181, 0.2432, 0.0893], ["C", "4e", 0.2617, 0.1903, 0.0521], ["C", "4e", 0.4101, 0.6004, 0.7207], ["C", "4e", 0.4212, 0.1332, 0.5739], ["O", "4e", 0.0968, 0.5219, 0.2917], ["O", "4e", 0.2697, 0.5515, 0.7293], ["O", "4e", 0.4225, 0.6229, 0.5679], ["N", "4e", 0.1001, 0.1544, 0.0566], ["N", "4e", 0.1199, 0.1688, 0.6038], ["N", "4e", 0.2742, 0.2041, 0.5789], ["H", "4e", 0.1163, 0.7425, 0.3967], ["H", "4e", 0.1076, 0.0404, 0.7197], ["H", "4e", 0.2304, 0.5544, 0.3702], ["H", "4e", 0.3662, 0.1451, 0.0234], ["H", "4e", 0.3447, 0.0621, 0.4873], ["H", "4e", 0.4873, 0.1747, 0.4945]], "relaxed_in": "r²SCAN+rVV10", "starting_structure": "a measured one from the Crystallography Open Database"}, "values": {"refractive_index_at_long_wavelengths": 1.61, "electronic_permittivity": 2.59, "refractive_index_at_589_nm": 1.63, "refractive_index_at_589_nm_by_polarisation": {"nearly perpendicular to the ab plane": 1.52, "along b": 1.66, "at 8° from a": 1.69}, "birefringence_at_long_wavelengths": 0.159, "birefringence_at_589_nm": 0.167, "abbe_number": 50, "onset_of_direct_absorption_at_1_per_μm_eV": 5.41, "onset_above_band_gap_eV": 0.19, "onset_of_direct_absorption_at_10_per_μm_eV": 6.51, "direct_absorption_at_589_nm_per_μm": 0, "efficiency_of_an_ideal_solar_cell_0.5_μm_thick_by_direct_absorption_percent": 0.0}, "ground_state": {"method": "r²SCAN+rVV10", "program": "dft", "energy_above_hull_meV_per_atom": 175, "magnetic_order": "antiferromagnetic", "kind_of_order_is_decided_in_this_method": false}, "notes_on_the_results": {"notes": ["Every transition is moved up by 1.78 eV, which makes the least direct gap 5.22 eV, as in HSE06. That is also its band gap.", "The transition across r²SCAN+rVV10's least direct gap, at the zone-boundary point k = (0.5, 0, 0), is forbidden or nearly so: its Kane energy 2|p|²/m is under 0.01 eV. The first transition at that point whose mean Kane energy is 1 eV or more lies 2.42 eV higher.", "Some polarisation reaches 1 per μm at 5.39 eV, and at 6.32 eV all of them do, a spread of 0.93 eV. The first polarisation lies at 19° from a and the last at 7° from c, 87° apart.", "Up to 12 eV, the mean ε₂, smoothed by 0.1 eV, has peaks of 2.4 at 7.9 eV and 2.8 at 8.5 eV.", "The remaining notes are on the crystal's structure and ground state.", "The magnetic order is undecided, since the lowest states are too close to rank with confidence. The spins lie 7.3 Å or more apart and hardly couple, so they would be paramagnetic at all but the lowest temperatures.", "The gap depends on the order: in r²SCAN+rVV10 and on the same k-points, another state, with a net moment of 2.0 μB per formula unit, has a gap that is 0.07 eV narrower."]}, "run_times": {"this_property": ["HSE06 single point with band energies (66 atoms, 10 k-points, bands at 6 k-points, spin-polarised): 70 s on 16 vCPUs (AMD EPYC).", "r²SCAN+rVV10 single point with independent-particle optics (66 atoms, 60 k-points, 30-point k-mesh for the optics, 295 bands, k·p interpolation between the k-points, spin-polarised): 2.4 min on 16 vCPUs (AMD EPYC).", "r²SCAN+rVV10 single point with independent-particle optics (66 atoms, 60 k-points, 1 k-point for the optics, 102 empty bands, spin-polarised): 2.6 min on 16 vCPUs (AMD EPYC).", "Together these used 98 vCPU-minutes."]}}